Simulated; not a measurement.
{"material": "amorphous Zr₀.₆Hf₀.₄O₂ on GaN", "family": "amorphous insulators on GaN and silicon carbide", "design": {"channel": "GaN", "host": "Zr", "guest": "Hf", "share": 0.4, "nitrogen": 0}, "what": "one cell of amorphous Zr₀.₆Hf₀.₄O₂", "formula": "Hf13Zr20O66", "method": "Quenched from the melt with the learned potential PET-MAD, which also gave the vibrations, and relaxed with its cell in r²SCAN (our DFT code). The gap with vibrations is from one snapshot, so its difference from the gap at rest is noisy. A gap is at Γ. It passes over one filled level for every 20 anions, and up to as many empty ones that are spread over fewer than ten atoms. The optical permittivity is from r²SCAN in VASP.", "check_against_measurements": {"summary": "Barriers for holes were compared with 18 photoemission values from three groups, mostly of simple oxides on GaN. A change of insulator within one group's values was 0.63 eV off, against 1.03 eV for predicting no change, but among the metal oxides alone it was hardly better than predicting no change. Barriers for electrons failed the same check (1.6 eV off, no better than no change), and oxynitrides, the interface's own dipole and the other properties are unchecked.", "properties": {"barrier for holes": {"bar": "missed, with an error in a change of 0.63 eV, where 0.5 was allowed and predicting no change gives 1.03", "least_change_taken_as_resolved": "0.65 eV"}}, "failed": {"barrier for electrons": "an error in a change of 1.63 eV, against a bar of 0.50 and 1.60 for predicting no change"}}, "known_limit": "Against 12 measured cases on GaN and SiC, ten of this method's conduction edges were within about 0.8 eV, as often high as low. MgO's was about 3 eV too low, and that of an oxide of Al and Ti 1.5 eV too high. So a change in the barrier for electrons between insulators was no better than predicting none.", "caveats": ["By our own rule, a cell is partly crystallised if its cations' strongest Bragg peak is over half a perfect crystal's. Glassy ones have 0.15 to 0.4 of it, and some lie between.", "The hybrid's gaps of these glasses can miss those of real films by about 2 eV either way. Silica's is 9.9 eV against a measured 8.9 (Afanas'ev and Stesmans, 2000), and MgO's barriers on GaN are 2.3 eV for holes and 0.1 for electrons, against a measured 1.2 and 2.8 (Supardan and colleagues, 2019)."], "quench_ps": 13.8, "partly_crystallised": false, "density_g_cm3": 6.36, "optical_permittivity_zz": 4.18, "gap_ev": {"r2scan": 4.328, "hse06": 5.402, "dielectric_dependent_pbe0": 6.066, "dielectric_dependent_pbe0_with_vibrations": 5.687}, "cations": {"Hf": {"anions_around": 6.231, "median_bond_angstrom": 2.1}, "Zr": {"anions_around": 6.55, "median_bond_angstrom": 2.137}}, "largest_force_left_ev_angstrom": 0.054, "structure_from_learned_potential": {"lattice_angstrom": [[11.103, 0.0, 0.0], [0.0, 11.103, 0.0], [0.0, 0.0, 11.103]], "sites_fractional": [["Hf", 0.962, 0.095, 0.7679], ["O", 0.0184, 0.4545, 0.2551], ["O", 0.5434, 0.3906, 0.1133], ["O", 0.5599, 0.5098, 0.8925], ["Hf", 0.9604, 0.8514, 0.3235], ["Zr", 0.8246, 0.3556, 0.96], ["Zr", 0.5362, 0.7455, 0.356], ["Zr", 0.1437, 0.2624, 0.5501], ["O", 0.5536, 0.1276, 0.2244], ["O", 0.5288, 0.3997, 0.3467], ["O", 0.4973, 0.7763, 0.8788], ["Zr", 0.0425, 0.7418, 0.6552], ["O", 0.5793, 0.9018, 0.2766], ["O", 0.7875, 0.4411, 0.7928], ["O", 0.9125, 0.7209, 0.2156], ["Zr", 0.9087, 0.4128, 0.6534], ["Zr", 0.2494, 0.8029, 0.4387], ["O", 0.0033, 0.4048, 0.4843], ["Hf", 0.4233, 0.9994, 0.2861], ["O", 0.3772, 0.6043, 0.0151], ["O", 0.2695, 0.8855, 0.8259], ["O", 0.7715, 0.4158, 0.3281], ["O", 0.681, 0.8835, 0.7445], ["O", 0.2963, 0.1753, 0.6135], ["O", 0.0856, 0.3516, 0.7103], ["Hf", 0.1323, 0.5208, 0.3929], ["O", 0.831, 0.2605, 0.1361], ["O", 0.0581, 0.2399, 0.1539], ["Zr", 0.7755, 0.8581, 0.5638], ["Hf", 0.6322, 0.4622, 0.4733], ["Hf", 0.5139, 0.8434, 0.6997], ["O", 0.8008, 0.1826, 0.3895], ["O", 0.1466, 0.6958, 0.3174], ["O", 0.2374, 0.7918, 0.0277], ["Hf", 0.9327, 0.6305, 0.0655], ["Hf", 0.6589, 0.4928, 0.2099], ["O", 0.9342, 0.2161, 0.9163], ["Zr", 0.6065, 0.3618, 0.772], ["O", 0.1741, 0.6442, 0.5383], ["O", 0.5809, 0.2269, 0.6315], ["Hf", 0.1179, 0.4947, 0.8241], ["O", 0.1308, 0.0672, 0.8445], ["O", 0.3977, 0.1722, 0.3857], ["O", 0.623, 0.0509, 0.4821], ["O", 0.7468, 0.7141, 0.96], ["Zr", 0.9202, 0.3034, 0.2975], ["Zr", 0.901, 0.0955, 0.0634], ["O", 0.3941, 0.6658, 0.4454], ["O", 0.3626, 0.808, 0.2638], ["O", 0.4447, 0.3122, 0.8367], ["O", 0.6581, 0.6112, 0.3804], ["O", 0.089, 0.2102, 0.3807], ["Zr", 0.1488, 0.4001, 0.1221], ["O", 0.1819, 0.8721, 0.5947], ["O", 0.2162, 0.4094, 0.9528], ["Zr", 0.7473, 0.169, 0.5598], ["Hf", 0.5799, 0.6588, 0.9859], ["O", 0.8793, 0.2314, 0.6788], ["O", 0.7507, 0.0146, 0.1131], ["O", 0.8357, 0.0176, 0.6267], ["O", 0.9558, 0.7915, 0.4946], ["O", 0.2516, 0.4949, 0.2511], ["O", 0.9822, 0.4718, 0.9532], ["O", 0.2996, 0.5286, 0.7741], ["O", 0.2503, 0.4219, 0.5011], ["O", 0.1388, 0.6848, 0.8208], ["Zr", 0.8291, 0.8318, 0.849], ["O", 0.2937, 0.0663, 0.188], ["Hf", 0.4599, 0.1151, 0.5476], ["Hf", 0.2295, 0.0156, 0.6977], ["O", 0.0805, 0.1048, 0.6223], ["Zr", 0.7192, 0.0371, 0.2834], ["O", 0.0093, 0.8889, 0.7668], ["Zr", 0.3489, 0.5545, 0.5975], ["O", 0.68, 0.2684, 0.9007], ["O", 0.4267, 0.9971, 0.6858], ["O", 0.3835, 0.7187, 0.6825], ["Zr", 0.1249, 0.0826, 0.2425], ["O", 0.5969, 0.7966, 0.5371], ["O", 0.7812, 0.5092, 0.0805], ["Zr", 0.1137, 0.8954, 0.9342], ["O", 0.0662, 0.0008, 0.0764], ["O", 0.7505, 0.3708, 0.565], ["O", 0.9694, 0.7759, 0.9688], ["O", 0.9969, 0.5645, 0.6953], ["O", 0.8515, 0.7441, 0.6878], ["O", 0.8684, 0.0013, 0.9017], ["O", 0.5208, 0.4863, 0.6124], ["Hf", 0.3155, 0.7088, 0.8621], ["O", 0.1131, 0.5952, 0.0889], ["O", 0.7895, 0.8931, 0.3805], ["Zr", 0.4516, 0.2751, 0.2379], ["O", 0.3221, 0.3122, 0.1197], ["O", 0.9319, 0.0325, 0.2561], ["Zr", 0.4047, 0.4111, 0.9713], ["O", 0.57, 0.6526, 0.1718], ["O", 0.1325, 0.9272, 0.3451], ["Zr", 0.2614, 0.6753, 0.1628], ["O", 0.3823, 0.9452, 0.4546]]}, "structure_after_r2scan": {"lattice_angstrom": [[11.121, -0.081, -0.09], [-0.081, 11.034, -0.135], [-0.09, -0.135, 11.069]], "sites_fractional": [["Hf", 0.9695, 0.1017, 0.7686], ["O", 0.0145, 0.4541, 0.2547], ["O", 0.5317, 0.3742, 0.104], ["O", 0.552, 0.507, 0.8952], ["Hf", 0.9664, 0.852, 0.3238], ["Zr", 0.8168, 0.3542, 0.955], ["Zr", 0.5332, 0.7336, 0.365], ["Zr", 0.1488, 0.2687, 0.5551], ["O", 0.5544, 0.106, 0.2079], ["O", 0.5278, 0.3715, 0.3347], ["O", 0.5066, 0.773, 0.8824], ["Zr", 0.0418, 0.7486, 0.6545], ["O", 0.5816, 0.8922, 0.2868], ["O", 0.774, 0.4402, 0.7844], ["O", 0.9089, 0.7232, 0.2121], ["Zr", 0.9057, 0.4192, 0.6524], ["Zr", 0.2494, 0.8046, 0.4446], ["O", 0.0046, 0.4067, 0.4833], ["Hf", 0.4244, 0.9853, 0.2849], ["O", 0.3743, 0.6062, 0.0204], ["O", 0.2782, 0.8956, 0.8349], ["O", 0.7707, 0.4114, 0.316], ["O", 0.6851, 0.8933, 0.7488], ["O", 0.305, 0.1779, 0.6091], ["O", 0.0876, 0.366, 0.71], ["Hf", 0.1295, 0.5223, 0.3943], ["O", 0.8264, 0.2574, 0.1309], ["O", 0.0513, 0.2372, 0.1577], ["Zr", 0.7735, 0.8685, 0.5617], ["Hf", 0.6167, 0.434, 0.4769], ["Hf", 0.5195, 0.8474, 0.7033], ["O", 0.7945, 0.1731, 0.3846], ["O", 0.1399, 0.6985, 0.3198], ["O", 0.2389, 0.7954, 0.0314], ["Hf", 0.9187, 0.6355, 0.0577], ["Hf", 0.6452, 0.4794, 0.2105], ["O", 0.937, 0.2228, 0.9183], ["Zr", 0.593, 0.363, 0.7737], ["O", 0.1717, 0.647, 0.5427], ["O", 0.5833, 0.2495, 0.6057], ["Hf", 0.1124, 0.5091, 0.829], ["O", 0.1374, 0.0745, 0.8492], ["O", 0.421, 0.157, 0.3841], ["O", 0.6343, 0.0323, 0.5209], ["O", 0.7528, 0.7135, 0.9592], ["Zr", 0.9137, 0.3054, 0.2978], ["Zr", 0.9105, 0.0989, 0.0635], ["O", 0.3867, 0.664, 0.4492], ["O", 0.3611, 0.802, 0.2657], ["O", 0.4335, 0.3072, 0.8353], ["O", 0.6362, 0.5861, 0.388], ["O", 0.0994, 0.2129, 0.3847], ["Zr", 0.1405, 0.3987, 0.121], ["O", 0.1876, 0.8796, 0.5994], ["O", 0.2022, 0.4097, 0.9508], ["Zr", 0.7554, 0.1704, 0.559], ["Hf", 0.5875, 0.6549, 0.9913], ["O", 0.8855, 0.2382, 0.6795], ["O", 0.7638, 0.9988, 0.1068], ["O", 0.8492, 0.0227, 0.6286], ["O", 0.9614, 0.7977, 0.4941], ["O", 0.2443, 0.4985, 0.2501], ["O", 0.9658, 0.4793, 0.9432], ["O", 0.2998, 0.5342, 0.7839], ["O", 0.2517, 0.4264, 0.5009], ["O", 0.1441, 0.6971, 0.8198], ["Zr", 0.8319, 0.837, 0.8485], ["O", 0.3046, 0.0834, 0.1937], ["Hf", 0.466, 0.1109, 0.5496], ["Hf", 0.2385, 0.0239, 0.705], ["O", 0.0892, 0.1118, 0.6277], ["Zr", 0.7199, 0.0262, 0.2705], ["O", 0.0135, 0.8956, 0.7681], ["Zr", 0.3466, 0.5585, 0.6052], ["O", 0.6762, 0.2605, 0.8879], ["O", 0.4327, 0.0013, 0.6933], ["O", 0.3832, 0.7253, 0.6864], ["Zr", 0.1302, 0.0867, 0.2474], ["O", 0.5988, 0.7876, 0.5418], ["O", 0.7618, 0.5082, 0.0738], ["Zr", 0.1193, 0.9001, 0.9338], ["O", 0.0758, 0.0065, 0.0771], ["O", 0.765, 0.3711, 0.5435], ["O", 0.9721, 0.7789, 0.9669], ["O", 0.9907, 0.5746, 0.699], ["O", 0.8503, 0.7533, 0.6841], ["O", 0.877, 0.0074, 0.9009], ["O", 0.5149, 0.4856, 0.6153], ["Hf", 0.322, 0.7176, 0.8693], ["O", 0.1033, 0.5952, 0.0833], ["O", 0.7944, 0.8931, 0.378], ["Zr", 0.4436, 0.2495, 0.219], ["O", 0.3086, 0.3139, 0.1151], ["O", 0.9416, 0.0311, 0.2572], ["Zr", 0.3903, 0.4124, 0.9685], ["O", 0.5714, 0.6466, 0.1755], ["O", 0.1428, 0.9308, 0.3444], ["Zr", 0.2524, 0.6742, 0.1622], ["O", 0.3919, 0.9378, 0.4585]]}, "run_times": ["r²SCAN and HSE06 on the channel's crystal in our DFT code (4 atoms): 11 s on 16 vCPUs (Intel Xeon).", "melt, quench and vibrations of the glass with PET-MAD, 6 runs (99 atoms): 1,718 to 1,877 s each on 4 vCPUs (AMD EPYC).", "r²SCAN relaxation of the glass in our DFT code, 6 runs (99 atoms): 141 to 843 s each on 16 vCPUs (AMD EPYC, Intel Xeon).", "levels of the glass in our DFT code, once with HSE06 and twice with dielectric-dependent PBE0, 6 runs (99 atoms): 269 to 452 s each on 16 vCPUs (AMD EPYC).", "melt and quench of the insulator on the channel with PET-MAD, 10 runs (282 atoms): 961 to 1,487 s each on 16 vCPUs (AMD EPYC).", "r²SCAN relaxation of the stack in our DFT code, 10 runs (372 atoms): 324 to 933 s each on 16 vCPUs (Intel Xeon)."]}